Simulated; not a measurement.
{"formula": "Cu2(AsO4)Cl", "space_group": "P2_1/m", "property": "dielectric response", "method": {"name": "r²SCAN finite displacements for the vibrations and the Born charges, by forces and Berry phases, and HSE06 perturbation theory for the electronic permittivity, at 0 K, in its magnetic order", "program": "dft", "known_error": "In our tests of this method on magnetic insulators in which HSE06 gave a value, most of them with a U, the electronic permittivity was typically 5% from the measured one (12 crystals, whose mean errors reached 10%), and the static one typically 7% (15, many measured at room temperature, whose mean errors reached 21%)."}, "notes": ["Perturbation theory here doesn't take r²SCAN with spin, so the electronic permittivity is HSE06's, on the same structure.", "The indices and the reflectance, at normal incidence, hold well below the gap and above the vibrations, and the polarisability is by Clausius and Mossotti's relation. A single permittivity is a mean over directions, and the single index and the reflectance follow from the mean electronic permittivity. The principal indices are listed lowest first, and the birefringence is their spread.", "Tensors have x along a and y in the plane of a and b, and a Born tensor is that of the atom at its site's listed position, with a row for each direction of the field. An element's sites are numbered in the structure's order.", "The listed frequencies are harmonic, at Γ and transverse, with each degenerate set given once. Stability away from Γ wasn't calculated.", "The remaining notes are on the crystal's structure and ground state.", "r²SCAN can choose the wrong magnetic order, or give one to a crystal that really has none."], "caution": "Some of these results are doubtful; see the notes after them.", "structure": {"cell": {"a": 5.259, "b": 6.696, "c": 6.388, "beta": 93.31}, "sites": [["Cu", "2a", 0, 0, 0], ["Cu", "2e", 0.3846, 0.25, 0.2427], ["As", "2e", 0.5369, 0.25, 0.7577], ["O", "2e", 0.3125, 0.25, 0.941], ["O", "2e", 0.3637, 0.25, 0.5335], ["O", "4f", 0.2695, 0.5453, 0.2139], ["Cl", "2e", 0.8484, 0.25, 0.2263]], "relaxed_in": "r²SCAN", "starting_structure": "a calculated one from the Materials Project"}, "values": {"static_permittivity": 7.69, "electronic_permittivity": 3.63, "ionic_permittivity": 4.06, "refractive_index": 1.9, "principal_refractive_indices": [1.868, 1.899, 1.946], "birefringence": 0.078, "reflectance_below_the_gap": 0.097, "electronic_polarisability_Å3_per_formula_unit": 12.5, "static_permittivity_tensor": [[7.92, 0, -0.04], [0, 9.47, 0], [-0.04, 0, 5.67]], "electronic_permittivity_tensor": [[3.64, 0, 0.15], [0, 3.61, 0], [0.15, 0, 3.63]], "born_charges_e": [{"site": "Cu1", "mean": 1.97, "tensor": [[2.5, -0.08, 0.38], [-0.27, 1.9, 0.14], [0.43, 0.13, 1.5]]}, {"site": "Cu2", "mean": 2.35, "tensor": [[1.98, 0, 0.13], [0, 2.37, 0], [0.1, 0, 2.7]]}, {"site": "As", "mean": 3.97, "tensor": [[3.45, 0, -0.53], [0, 4.19, 0], [0.49, 0, 4.28]]}, {"site": "O1", "mean": -1.86, "tensor": [[-1.97, 0, 0.69], [0, -1.35, 0], [0.63, 0, -2.26]]}, {"site": "O2", "mean": -1.79, "tensor": [[-1.08, 0, -0.21], [0, -1.02, 0], [-0.72, 0, -3.28]]}, {"site": "O3", "mean": -1.84, "tensor": [[-1.82, -0.3, -0.47], [-0.7, -2.5, -0.23], [-0.56, -0.21, -1.2]]}, {"site": "Cl", "mean": -0.95, "tensor": [[-1.25, 0, 0.48], [0, -1.1, 0], [0.19, 0, -0.52]]}], "infrared_active_frequencies_cm-1": [76, 110, 129, 142, 149, 159, 195, 205, 216, 228, 251, 251, 274, 274, 328, 349, 404, 453, 473, 494, 749, 761, 796, 934], "permittivity_that_each_adds": [0.37, 0.06, 0.0, 0.39, 0.29, 0.13, 0.16, 0.25, 0.34, 0.04, 0.12, 0.28, 0.3, 0.01, 0.07, 0.09, 0.14, 0.04, 0.09, 0.28, 0.22, 0.18, 0.1, 0.12], "other_optical_frequencies_cm-1": [73, 97, 112, 134, 135, 138, 179, 197, 216, 224, 268, 360, 379, 403, 439, 450, 472, 739, 765, 791, 924], "highest_polar_longitudinal_frequency_cm-1": 989}, "ground_state": {"method": "r²SCAN", "program": "dft", "energy_above_hull_meV_per_atom": 34, "magnetic_order": "antiferromagnetic"}, "notes_on_the_results": {"notes": ["Of the 4.06 that the ions add to the mean permittivity, 0.39 comes from the vibration at 142 cm⁻¹ (kinetic energy 67% Cu and 18% Cl), 0.37 from that at 76 cm⁻¹ (90% Cu) and 0.34 from that at 216 cm⁻¹ (50% Cu and 46% Cl). The polar vibrations' mean frequency, weighted by what each adds and taken over inverse squares, is 170 cm⁻¹.", "The lowest optical vibration's kinetic energy is 57% O, 23% Cu and 20% Cl, and the highest one's 88% O and 11% As.", "Where the gap without exact exchange is narrow or closed, as it is here, HSE06's electronic permittivity can be far off.", "The structure's symmetry forbids piezoelectricity.", "For comparison, the crystal was relaxed again and calculated wholly in PBEsol, with a U of 7 eV on Cu. Its volume there is 0.3% smaller. Its gap on the k-mesh is then 1.40 eV. That gives a mean electronic permittivity of 4.89 and a static one of 9.03, with the lowest vibration at 74 cm⁻¹. That relaxation, and any run in PBEsol with phonons or Berry phases, count in this record's times, but not in its values.", "The remaining notes are on the crystal's structure and ground state.", "Without a U, the gap in r²SCAN of a compound with moments on an open d shell can be several times too narrow."]}, "run_times": {"this_property": ["r²SCAN finite-difference Γ-point phonons with their ground state (32 atoms, 60 k-points, spin-polarised): 10 min on 16 vCPUs (AMD EPYC).", "r²SCAN single point with Berry-phase polarisation, 30 runs (32 atoms, 126 k-points, spin-polarised): 29 s to 2.3 min each on 16 vCPUs (AMD EPYC), summing to 50 min.", "HSE06 single point (32 atoms, 24 k-points, spin-polarised): 88 s on 16 vCPUs (AMD EPYC).", "HSE06 DFPT permittivity and Born charges with their ground state (32 atoms, 24 k-points, further k-points of its own for the field's response, spin-polarised): 21 min on 32 vCPUs (AMD EPYC).", "PBEsol+U single point, 2 runs (32 atoms, 24 k-points, spin-polarised): 25 s each on 4 vCPUs (AMD EPYC).", "PBEsol+U single point (32 atoms, 96 k-points, spin-polarised): 16 s on 16 vCPUs (AMD EPYC).", "PBEsol+U search for the lowest filling of the orbitals (32 atoms, 9 k-points, spin-polarised, light settings): 37 s on 4 vCPUs (AMD EPYC).", "PBEsol+U relaxation (32 atoms, 24 k-points, spin-polarised, 6 steps): 21 s on 16 vCPUs (AMD EPYC).", "PBEsol+U single point with band energies, 3 runs (32 atoms, 96 k-points, spin-polarised): from 28 s (bands at 11 k-points) to 47 s (bands at 62 k-points) on 16 vCPUs (AMD EPYC), summing to 1.7 min.", "PBEsol+U DFPT Γ-point phonons, permittivity and Born charges with their ground state (32 atoms, 60 k-points, further k-points of its own for the field's response, spin-polarised): 6.8 min on 16 vCPUs (AMD EPYC).", "Together these used 30 vCPU-hours."]}}